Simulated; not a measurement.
{"formula": "MnP2", "space_group": "Pnnm", "property": "magnetic ground state among collinear orders", "method": {"name": "r²SCAN", "program": "our DFT code", "known_error": "On metals of V to Ni other than oxides and halides in our tests, it told rightly whether a magnet has a net moment or is an antiferromagnet in 82 of 96, made strong magnets' net moments 14% too large on average, and gave moments to 13 of 22 that have no magnetic order. Its competing phases and elements may have used any of our builds. Put on one zero, their energies agreed within 0.13 meV per atom in nine of ten, but about one magnetic run in fifty ended in another state."}, "notes": ["The moments are spins alone, and a site's is that within a sphere whose radius is about 0.4 of its atom's shortest bond.", "Plain r²SCAN's moments in the antiferromagnetic metals that we tested were about right where the measured ones are large, but 1 to 2 μB too high where those are about 2 μB or less. Plain r²SCAN also gives moments, small or large, to many metals that have no magnetic order."], "caution": "Some of these results are doubtful; see the notes after them.", "structure": {"cell": {"a": 5.079, "b": 5.846, "c": 2.743}, "sites": [["Mn", "2a", 0, 0, 0], ["P", "4g", 0.167, 0.3747, 0]], "relaxed_in": "r²SCAN", "starting_structure": "a calculated one from the Materials Project"}, "values": {"magnetic_order": "antiferromagnetic", "kind_of_order_is_decided_in_this_method": true, "net_moment_μB_per_formula_unit": 0.0, "site_moments_μB": {"Mn": [1.68, -1.68]}, "list_of_orders": [{"order": "the ground state's order (spins opposed in all of the Mn–Mn pairs at 2.72 Å, none at 5.06 Å and all at 5.79 Å)", "energy_meV_per_magnetic_atom": -30}, {"order": "spins opposed in all of the Mn–Mn pairs at 2.72 Å, half at 5.06 Å and all at 5.79 Å", "energy_meV_per_magnetic_atom": -27}, {"order": "spins opposed in all of the Mn–Mn pairs at 2.72 Å, all at 5.06 Å and all at 5.79 Å", "energy_meV_per_magnetic_atom": -26}, {"order": "spins opposed in all of the Mn–Mn pairs at 2.72 Å, none at 5.06 Å and half at 5.79 Å", "energy_meV_per_magnetic_atom": -23}, {"order": "parallel spins (1.1 μB on Mn)", "energy_meV_per_magnetic_atom": 0}]}, "ground_state": {"method": "r²SCAN", "program": "our DFT code", "energy_above_hull_meV_per_atom": 46}, "repeats": [{"of": "relaxation and ground state", "report": ["VASP relaxed MnP₂ again in r²SCAN, from our DFT code's structure but with its own starting spins, with VASP's own PAW files and energies of the elements. Our DFT code's values are in brackets.", "It has space group Pnnm, with a = 4.834 Å (5.079 Å), b = 5.858 Å (5.846 Å), c = 3.281 Å (2.743 Å), and no atom shifted by more than 0.052 Å within the cell.", "Formation energy: −0.389 eV per atom (−0.395).", "Volume: 15.49 Å³ per atom (13.57).", "Gap: 0.00 eV (0.00).", "Net moment: 0.00 μB per formula unit (0.00).", "Largest site moment: 2.88 μB (1.68).", "Magnetism: antiferromagnetic, with no net moment. Spins are parallel out to 3.28 Å, and opposed in half of the Mn–Mn pairs at 4.14 Å and in all at 4.83 Å. The spins form alternating (110) layers, 3.7 Å apart. The moments within atomic spheres, whose radii are about 0.4 of each atom's shortest bond and so grow with it, are Mn ±2.88 and ±2.82; P ±0.11 and ±0.03 μB.", "This is the lowest state found from 33 collinear starts. On one structure close to the final one, rougher runs with fewer k-points give the states these energies in meV per Mn, by the share of Mn–Mn pairs that are opposed: this order (none at 3.28 Å, half at 4.14 Å, all at 4.83 Å and all at 5.86 Å), −75; none at 3.28 Å, half at 4.14 Å, all at 4.83 Å and none at 5.86 Å, −45; all at 3.28 Å, half at 4.14 Å, none at 4.83 Å and none at 5.86 Å, −39; none at 3.28 Å, all at 4.14 Å, none at 4.83 Å and none at 5.86 Å, −12.1; parallel, 0. With each relaxed and with the full k-points, this state lies 57 meV per Mn below parallel spins. The list leaves out further states, from −1.2 up.", "This order strains the crystal by up to 0.6%, which is averaged out in the structure above."], "run_times": {"this_calculation": ["VASP, r²SCAN single point, 36 runs (light settings): from 61 s (6 atoms, 396 k-points) to 13 min (12 atoms, 240 k-points, spin-polarised) on 4 vCPUs, summing to 2.7 h.", "VASP, r²SCAN single point, 25 runs (spin-polarised): from 2.3 min (6 atoms, 480 k-points) to 39 min (12 atoms, 210 k-points, light settings) on 16 vCPUs, summing to 5.0 h.", "The learned potential PET-OMat, finite-difference Hessian to precondition DFT's relaxation, 20 runs: from 8 s to 14 s (both of those: 6 atoms) on 4 vCPUs, summing to 3.5 min.", "VASP, r²SCAN relaxation, 13 runs (spin-polarised): from 2.9 min (6 atoms, 210 k-points, 3 steps) to 31 min (12 atoms, 120 k-points, 8 steps) on 16 vCPUs, summing to 2.6 h.", "VASP, r²SCAN relaxation, 7 runs (spin-polarised): from 8.0 min (12 atoms, 320 k-points, 2 steps) to 52 min (12 atoms, 294 k-points, 2 steps) on 32 vCPUs, summing to 3.1 h.", "VASP, r²SCAN single point with band energies (12 atoms, 252 k-points, bands at 187 k-points, spin-polarised): 13 min on 16 vCPUs (Intel Xeon).", "Together these used 237 vCPU-hours."]}}], "notes_on_the_results": {"notes": ["By their coarse meshes of k-points, the list's energies can be several meV off.", "Learned potentials relaxed some other structures of this formula and put them higher, and DFT didn't calculate them, so one may still be lower.", "Spins are opposed in all of the Mn–Mn pairs at 2.74 Å. The spins form alternating (011) layers, 2.5 Å apart.", "This is the lowest state found from 21 collinear starts. The list's distances and energies, per Mn, are from rougher runs with fewer k-points, on the structure relaxed from parallel spins. With the two compared states relaxed and with the full k-points, this state lies 48 meV per Mn below parallel spins. The list leaves out further states, from −21 up.", "In its magnetic order, a distortion strains the crystal by up to 0.4% and shifts atoms by up to 0.01 Å, which is averaged out in the structure that is given."]}}